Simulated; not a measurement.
{"formula": "KSr(CO3)2", "space_group": "C2/c", "property": "band gap", "method": {"name": "HSE06, without phonons or spin–orbit coupling", "program": "dft", "known_error": "In our tests HSE06 and r²SCAN disagreed on which magnets are half-metals, as on Co₂MnSi and Co₂FeSi, and we have no test of one spin's gap against measurement."}, "notes": ["HSE06 exaggerates a metal's splitting of the spins, and can make a half-metal of one that really has no such gap, or no moments.", "The calculation keeps the crystal's symmetry, so it could miss a gap that needs orbitals or charges to order, or atoms to pair.", "The remaining notes are on the crystal's structure and ground state.", "r²SCAN can give a metal moments that are too large, or that the real one lacks, and can choose the wrong order."], "caution": "The crystal's structure or ground state is in some doubt; see the notes after the results.", "values": {"band_gap_eV": 0.0, "gap_of_one_spin_eV": 7.4, "sizes_of_the_largest_moments_within_atomic_spheres_μB": {"O": 0.12}}, "structure": {"cell": {"a": 8.795, "b": 10.197, "c": 7.186, "beta": 111.79}, "sites": [["K", "4e", 0, 0.1375, 0.25], ["Sr", "4e", 0, 0.6042, 0.25], ["C", "8f", 0.2416, 0.3815, 0.2722], ["O", "8f", 0.1033, 0.3831, 0.1242], ["O", "8f", 0.175, 0.2237, 0.683], ["O", "8f", 0.2095, 0.0148, 0.6238]], "relaxed_in": "r²SCAN", "starting_structure": "a calculated one from the Alexandria database"}, "ground_state": {"method": "r²SCAN", "program": "dft", "energy_above_hull_meV_per_atom": 73, "band_gap_eV": 0.0, "magnetic_order": "ferromagnetic", "kind_of_order_is_decided_in_this_method": false}, "notes_on_the_results": {"notes": ["It is a half-metal in HSE06: the majority spin has a gap of 7.40 eV, with the Fermi level about 1.2 eV above the gap's lower edge.", "In r²SCAN it is a half-metal too.", "The remaining notes are on the crystal's structure and ground state.", "The magnetic order is undecided, since a rougher run with opposed spins, which are slight within the atomic spheres, ended near or below parallel spins and wasn't followed up.", "The crystal's carriers and moments are those of holes in its anions' p bands. A functional without exact exchange spreads such holes too far, and so can a hybrid on the same symmetric structure. A real crystal would probably trap them, on single anions or in bonds between two, and not be a magnetic metal."]}, "run_times": {"this_property": ["HSE06 single point with band energies (20 atoms, 48 k-points, bands at 6 k-points, spin-polarised): 90 s on 16 vCPUs (Intel Xeon)."]}}